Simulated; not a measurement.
{"series": "F, at the vacancy that O74 leaves in a stack of amorphous Al₂O₃ on amorphous InGa₃Zn₂O₈, and in stacks made from the same glass, by the channel's share of In among In and Ga", "what_changes": "the channel's share of In among In and Ga, and with it the glass's own bonds and built-in field, as it rearranged when its cations were replaced. So a change between members is partly an accident of this small cell, and needn't have the sign of the mean over a film", "about": "These values are gathered from the members' own records, and the series may have further members that aren't given here. A pair of members is compared in the methods that have both. The methods disagree on it if two put it in opposite orders, each by more than any stated margin, and it's otherwise too close to tell if one is within that margin. Signs are counted likewise. A percentage is null where the mean size is within the margin. Agreement between methods doesn't show that they're right.", "quantities": [{"quantity": "the binding energy against the free atoms or radicals, in eV, with the Fermi level at mid-gap in the material that each member names", "methods_and_checks": [{"for": ["50%: a vacancy of O, with amorphous InGaZnO₄"], "about": "Plane-wave PAW DFT, with waves that fade out about a cutoff of 510 eV and end at 561, the one k-point (¼, ¼, ¼) and 0.01 eV of Gaussian smearing. The meta-GGA r²SCAN and the screened hybrid HSE06 each relaxed all the atoms, at a fixed lattice. The learned potential PET-MAD proposed the forms. Each defect is in its lowest held charge, and a group such as OH is whole unless a note says otherwise. A layer's band edges are calculated apart, in the same functional on a k-mesh, and lined up by the potential at its inner atoms. They are the bulk material's, and lack a thin layer's confinement, though a monolayer's are those of the lone sheet. A crystal's have r²SCAN's shift from spin–orbit coupling, which nothing else has, and a glass's lie in the tails of its bands. Against 10 measured activation energies of H₂'s reaction with dangling bonds and of the H's loss, with zero-point terms, HSE06 was 0.35 eV off on average (16% of their size). That missed our marks, but beat predicting no change between like cases. The others' mean misses were: HISS 0.36 eV (17%), r²SCAN 0.39 eV (18%). At the Si and Ge of a channel, its barriers counted from H₂ in the gas were on average 0.33 eV too low (21%), and its energies to free an H atom 0.48 eV too high (18%). Some of the measured barriers count from H₂ dissolved in the oxide, which could move that first error by 0.1 eV (6%) either way. Those are all in Si, SiGe, SiC or SiO₂, and no other material's, passivant's or step's energy was checked. r²SCAN's anharmonic X–H stretches were on average 2.6% from 12 measured ones, some of them on free surfaces. That failed our check, as it did no better between like cases than predicting no change. Against 10 measured levels of dangling bonds at Si and SiC under SiO₂, HSE06 was 0.58 eV off on average (28% of the gap). That failed our check, as it did no better between like cases than predicting no change. On Si its +1/0 levels were on average 0.31 eV too low (28%), and its 0/−1 levels 0.13 eV too high (12%). On SiC those of a C adatom over a second-layer C, which may not be the measured centre, were 2.01 eV too high (62%). Against 46 measured levels of main-group defects in bulk crystals, placed in the middle of such stacks' channels, HSE06 gave a value for 43, and was 0.13 eV off on average (7% of the gap). That missed our marks, but beat predicting no change between like cases. Against 24 measured levels of transition metals placed likewise, HSE06 was 0.18 eV off on average (13% of the gap). That passed our check. Against 9 measured levels in insulators, which are less surely assigned, HSE06 gave a value for 7, and was 0.54 eV off on average (8% of the insulator's calculated gap), mostly too low. That missed our marks, but beat predicting no change between like cases. Against 36 measured valence offsets at insulators, HSE06 was 0.73 eV off on average (36% of their size), mostly too low. That missed our marks, but beat predicting no change between like cases. HSE06's isotropic hyperfine couplings were a median of 22% from 9 measured ones. That missed our marks, but beat predicting no change between like cases. For amorphous Al₂O₃ on amorphous InGaZnO₄, the HSE06 barrier for holes from amorphous InGaZnO₄ into amorphous Al₂O₃, as a mean over its interfaces, is 1.21 eV (127%) under one laboratory's measurement, and has the opposite sign, so which side's band edge is the higher is probably wrong here."}, {"for": ["75%: a vacancy of O, with amorphous In₃GaZn₂O₈"], "about": "Plane-wave PAW DFT, with waves that fade out about a cutoff of 510 eV and end at 561, the one k-point (¼, ¼, ¼) and 0.01 eV of Gaussian smearing. The meta-GGA r²SCAN and the screened hybrid HSE06 each relaxed all the atoms, at a fixed lattice. The learned potential PET-MAD proposed the forms. Each defect is in its lowest held charge, and a group such as OH is whole unless a note says otherwise. A layer's band edges are calculated apart, in the same functional on a k-mesh, and lined up by the potential at its inner atoms. They are the bulk material's, and lack a thin layer's confinement, though a monolayer's are those of the lone sheet. A crystal's have r²SCAN's shift from spin–orbit coupling, which nothing else has, and a glass's lie in the tails of its bands. Against 10 measured activation energies of H₂'s reaction with dangling bonds and of the H's loss, with zero-point terms, HSE06 was 0.35 eV off on average (16% of their size). That missed our marks, but beat predicting no change between like cases. The others' mean misses were: HISS 0.36 eV (17%), r²SCAN 0.39 eV (18%). At the Si and Ge of a channel, its barriers counted from H₂ in the gas were on average 0.33 eV too low (21%), and its energies to free an H atom 0.48 eV too high (18%). Some of the measured barriers count from H₂ dissolved in the oxide, which could move that first error by 0.1 eV (6%) either way. Those are all in Si, SiGe, SiC or SiO₂, and no other material's, passivant's or step's energy was checked. r²SCAN's anharmonic X–H stretches were on average 2.6% from 12 measured ones, some of them on free surfaces. That failed our check, as it did no better between like cases than predicting no change. Against 10 measured levels of dangling bonds at Si and SiC under SiO₂, HSE06 was 0.58 eV off on average (28% of the gap). That failed our check, as it did no better between like cases than predicting no change. On Si its +1/0 levels were on average 0.31 eV too low (28%), and its 0/−1 levels 0.13 eV too high (12%). On SiC those of a C adatom over a second-layer C, which may not be the measured centre, were 2.01 eV too high (62%). Against 46 measured levels of main-group defects in bulk crystals, placed in the middle of such stacks' channels, HSE06 gave a value for 43, and was 0.13 eV off on average (7% of the gap). That missed our marks, but beat predicting no change between like cases. Against 24 measured levels of transition metals placed likewise, HSE06 was 0.18 eV off on average (13% of the gap). That passed our check. Against 9 measured levels in insulators, which are less surely assigned, HSE06 gave a value for 7, and was 0.54 eV off on average (8% of the insulator's calculated gap), mostly too low. That missed our marks, but beat predicting no change between like cases. Against 36 measured valence offsets at insulators, HSE06 was 0.73 eV off on average (36% of their size), mostly too low. That missed our marks, but beat predicting no change between like cases. HSE06's isotropic hyperfine couplings were a median of 22% from 9 measured ones. That missed our marks, but beat predicting no change between like cases."}], "members": [{"member": "50%: a vacancy of O, with amorphous InGaZnO₄", "note": "At mid-gap HSE06 has the charge +2 when bare, and +1 with the passivant. Bare: In r²SCAN charge +2 lies 0.78 eV lower, by its relaxation alone, once the defect has moved to a site nearby, which isn't counted here.", "HSE06": 4.31, "HISS": 4.41, "r²SCAN": 4.91}, {"member": "75%: a vacancy of O, with amorphous In₃GaZn₂O₈", "note": "At mid-gap HSE06 has the charge +2 when bare, and +1 with the passivant. Bare: In HSE06's charge +2 every held start rebonded, so that the defect left the site at which it was made, or spread into the glass. A level to a charge that stayed includes that rearrangement, which needn't be undone when the carrier returns.", "HSE06": 4.09, "HISS": 4.15, "r²SCAN": 4.82}], "agreement": {"margin": 0.05, "all methods": {"on_each_member's_sign": {"agree": 2, "disagree": 0}, "on_each_pair's_order": {"agree": 1, "disagree": 0}}, "HISS against HSE06": {"on_each_member's_sign": {"agree": 2, "disagree": 0}, "on_each_pair's_order": {"agree": 1, "disagree": 0}, "mean_difference": 0.08, "mean_absolute_difference_as_percent_of_the_mean_size": 1.9, "mean_absolute_difference_in_changes_between_members_as_percent_of_their_mean_size": 18.2}, "r²SCAN against HSE06": {"on_each_member's_sign": {"agree": 2, "disagree": 0}, "on_each_pair's_order": {"agree": 1, "disagree": 0}, "mean_difference": 0.665, "mean_absolute_difference_as_percent_of_the_mean_size": 15.8, "mean_absolute_difference_in_changes_between_members_as_percent_of_their_mean_size": 59.1}}}, {"quantity": "the energy that passivation takes up, in eV, with atoms exchanged with their elements and the Fermi level at mid-gap in the material that each member names", "methods_and_checks": [{"for": ["50%: a vacancy of O, with amorphous InGaZnO₄"], "about": "Plane-wave PAW DFT, with waves that fade out about a cutoff of 510 eV and end at 561, the one k-point (¼, ¼, ¼) and 0.01 eV of Gaussian smearing. The meta-GGA r²SCAN and the screened hybrid HSE06 each relaxed all the atoms, at a fixed lattice. The learned potential PET-MAD proposed the forms. Each defect is in its lowest held charge, and a group such as OH is whole unless a note says otherwise. A layer's band edges are calculated apart, in the same functional on a k-mesh, and lined up by the potential at its inner atoms. They are the bulk material's, and lack a thin layer's confinement, though a monolayer's are those of the lone sheet. A crystal's have r²SCAN's shift from spin–orbit coupling, which nothing else has, and a glass's lie in the tails of its bands. Against 10 measured activation energies of H₂'s reaction with dangling bonds and of the H's loss, with zero-point terms, HSE06 was 0.35 eV off on average (16% of their size). That missed our marks, but beat predicting no change between like cases. The others' mean misses were: HISS 0.36 eV (17%), r²SCAN 0.39 eV (18%). At the Si and Ge of a channel, its barriers counted from H₂ in the gas were on average 0.33 eV too low (21%), and its energies to free an H atom 0.48 eV too high (18%). Some of the measured barriers count from H₂ dissolved in the oxide, which could move that first error by 0.1 eV (6%) either way. Those are all in Si, SiGe, SiC or SiO₂, and no other material's, passivant's or step's energy was checked. r²SCAN's anharmonic X–H stretches were on average 2.6% from 12 measured ones, some of them on free surfaces. That failed our check, as it did no better between like cases than predicting no change. Against 10 measured levels of dangling bonds at Si and SiC under SiO₂, HSE06 was 0.58 eV off on average (28% of the gap). That failed our check, as it did no better between like cases than predicting no change. On Si its +1/0 levels were on average 0.31 eV too low (28%), and its 0/−1 levels 0.13 eV too high (12%). On SiC those of a C adatom over a second-layer C, which may not be the measured centre, were 2.01 eV too high (62%). Against 46 measured levels of main-group defects in bulk crystals, placed in the middle of such stacks' channels, HSE06 gave a value for 43, and was 0.13 eV off on average (7% of the gap). That missed our marks, but beat predicting no change between like cases. Against 24 measured levels of transition metals placed likewise, HSE06 was 0.18 eV off on average (13% of the gap). That passed our check. Against 9 measured levels in insulators, which are less surely assigned, HSE06 gave a value for 7, and was 0.54 eV off on average (8% of the insulator's calculated gap), mostly too low. That missed our marks, but beat predicting no change between like cases. Against 36 measured valence offsets at insulators, HSE06 was 0.73 eV off on average (36% of their size), mostly too low. That missed our marks, but beat predicting no change between like cases. HSE06's isotropic hyperfine couplings were a median of 22% from 9 measured ones. That missed our marks, but beat predicting no change between like cases. For amorphous Al₂O₃ on amorphous InGaZnO₄, the HSE06 barrier for holes from amorphous InGaZnO₄ into amorphous Al₂O₃, as a mean over its interfaces, is 1.21 eV (127%) under one laboratory's measurement, and has the opposite sign, so which side's band edge is the higher is probably wrong here."}, {"for": ["75%: a vacancy of O, with amorphous In₃GaZn₂O₈"], "about": "Plane-wave PAW DFT, with waves that fade out about a cutoff of 510 eV and end at 561, the one k-point (¼, ¼, ¼) and 0.01 eV of Gaussian smearing. The meta-GGA r²SCAN and the screened hybrid HSE06 each relaxed all the atoms, at a fixed lattice. The learned potential PET-MAD proposed the forms. Each defect is in its lowest held charge, and a group such as OH is whole unless a note says otherwise. A layer's band edges are calculated apart, in the same functional on a k-mesh, and lined up by the potential at its inner atoms. They are the bulk material's, and lack a thin layer's confinement, though a monolayer's are those of the lone sheet. A crystal's have r²SCAN's shift from spin–orbit coupling, which nothing else has, and a glass's lie in the tails of its bands. Against 10 measured activation energies of H₂'s reaction with dangling bonds and of the H's loss, with zero-point terms, HSE06 was 0.35 eV off on average (16% of their size). That missed our marks, but beat predicting no change between like cases. The others' mean misses were: HISS 0.36 eV (17%), r²SCAN 0.39 eV (18%). At the Si and Ge of a channel, its barriers counted from H₂ in the gas were on average 0.33 eV too low (21%), and its energies to free an H atom 0.48 eV too high (18%). Some of the measured barriers count from H₂ dissolved in the oxide, which could move that first error by 0.1 eV (6%) either way. Those are all in Si, SiGe, SiC or SiO₂, and no other material's, passivant's or step's energy was checked. r²SCAN's anharmonic X–H stretches were on average 2.6% from 12 measured ones, some of them on free surfaces. That failed our check, as it did no better between like cases than predicting no change. Against 10 measured levels of dangling bonds at Si and SiC under SiO₂, HSE06 was 0.58 eV off on average (28% of the gap). That failed our check, as it did no better between like cases than predicting no change. On Si its +1/0 levels were on average 0.31 eV too low (28%), and its 0/−1 levels 0.13 eV too high (12%). On SiC those of a C adatom over a second-layer C, which may not be the measured centre, were 2.01 eV too high (62%). Against 46 measured levels of main-group defects in bulk crystals, placed in the middle of such stacks' channels, HSE06 gave a value for 43, and was 0.13 eV off on average (7% of the gap). That missed our marks, but beat predicting no change between like cases. Against 24 measured levels of transition metals placed likewise, HSE06 was 0.18 eV off on average (13% of the gap). That passed our check. Against 9 measured levels in insulators, which are less surely assigned, HSE06 gave a value for 7, and was 0.54 eV off on average (8% of the insulator's calculated gap), mostly too low. That missed our marks, but beat predicting no change between like cases. Against 36 measured valence offsets at insulators, HSE06 was 0.73 eV off on average (36% of their size), mostly too low. That missed our marks, but beat predicting no change between like cases. HSE06's isotropic hyperfine couplings were a median of 22% from 9 measured ones. That missed our marks, but beat predicting no change between like cases."}], "members": [{"member": "50%: a vacancy of O, with amorphous InGaZnO₄", "note": "At mid-gap HSE06 has the charge +2 when bare, and +1 with the passivant. Bare: In r²SCAN charge +2 lies 0.78 eV lower, by its relaxation alone, once the defect has moved to a site nearby, which isn't counted here.", "HSE06": -3.53, "HISS": -3.77, "r²SCAN": -4.06}, {"member": "75%: a vacancy of O, with amorphous In₃GaZn₂O₈", "note": "At mid-gap HSE06 has the charge +2 when bare, and +1 with the passivant. Bare: In HSE06's charge +2 every held start rebonded, so that the defect left the site at which it was made, or spread into the glass. A level to a charge that stayed includes that rearrangement, which needn't be undone when the carrier returns.", "HSE06": -3.31, "HISS": -3.51, "r²SCAN": -3.96}], "agreement": {"margin": 0.05, "all methods": {"on_each_member's_sign": {"agree": 2, "disagree": 0}, "on_each_pair's_order": {"agree": 1, "disagree": 0}}, "HISS against HSE06": {"on_each_member's_sign": {"agree": 2, "disagree": 0}, "on_each_pair's_order": {"agree": 1, "disagree": 0}, "mean_difference": -0.22, "mean_absolute_difference_as_percent_of_the_mean_size": 6.4, "mean_absolute_difference_in_changes_between_members_as_percent_of_their_mean_size": 18.2}, "r²SCAN against HSE06": {"on_each_member's_sign": {"agree": 2, "disagree": 0}, "on_each_pair's_order": {"agree": 1, "disagree": 0}, "mean_difference": -0.59, "mean_absolute_difference_as_percent_of_the_mean_size": 17.3, "mean_absolute_difference_in_changes_between_members_as_percent_of_their_mean_size": 54.5}}}]}